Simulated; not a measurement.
{"what": "The passage of one Fe atom through monolayer 1H-WS₂ with one W vacancy.", "series": ["Metals through monolayer 1H-WS₂ with one W vacancy (the metal changes)", "Fe through openings in monolayer 1H-WS₂ (the opening changes)", "Fe through sheets with one metal vacancy (the sheet changes)"], "method": "Plane-wave PAW DFT in our DFT code, with a smooth cutoff about 510 eV, Gaussian smearing of 0.01 eV, a dipole correction and a search for lower electronic states at each minimum and top. Structures, and every value that names no other method, are from r²SCAN+rVV10 on Γ alone, at its own lattice constant. The values of HSE06+rVV10, rev-vdW-DF2, RPBE are single points at those structures, and not their own minima or saddles. HSE06's rVV10 has our DFT code's own fitted damping. RPBE has no dispersion. Each value under energies includes the change that r²SCAN+rVV10 gave on a Γ-centred 3×3 k-mesh. The periodic cell is neutral, with one guest, and the sheet free-standing, with no substrate, metal film or field. Energies are static, with no zero-point or thermal terms, and with collinear spin and no spin–orbit coupling.", "search": "The learned potential PET-MAD-S 1.6 proposed the structures: it dropped the atom on up to ten spots of each face (or of one, where they're alike) and put it at 16 random places in the sheet, all within 2.4 Å of the defect's middle. The minima and tops given here were then relaxed in r²SCAN+rVV10, with every atom free and the cell fixed, the tops by a climbing elastic band. The atom was also dropped into the widest channel in r²SCAN+rVV10 itself. The path is the lowest over all those hops, which may be joined through copies by symmetry. Hops that looked far lower than the highest weren't climbed. No path was tried on which the atom stays behind in place of one of the sheet's, so a lower route may exist.", "lab_check": "The barriers are unchecked, as we found no measured one for a metal's passage through a known opening. Against related measurements, mostly on supported sheets or bulk crystals, r²SCAN+rVV10 missed two of our marks. Taking a top under the free atom's energy plus 0.3 eV as passable, it gave 4 of 5 reported outcomes (3 of them inferred with DFT's help), but not the only one that was blocked, Au at bilayer silica. For K on graphene it gave a binding 46% (0.46 eV) stronger, and a height just over 7% lower, than those on graphite, against marks of 25% and 7%. It met our marks on 6 bond lengths in graphene's holes (1.2% off on average; 4 are EXAFS fits of N-doped carbon powders) and on adatoms' sites and magnetism (5 of 6 right, but not Co's site).", "known_errors": "The search can miss a lower path or minimum. A second one, with other random starts and twice the effort, moved 5 of 58 random cases' barriers by over 0.1 eV: one down by 0.4 eV (53%), and four up by 8 to 14%. Another learned potential led DFT to a barrier over 0.1 eV lower in 2 of 27 (by 4 to 5%), and to such a deeper minimum in 1 of 28 (by 7% of its binding). Cells about twice as large moved 10 barriers by 0.05 eV on average (1.5% of their mean, but 45% of the smallest), and their binding energies by up to 7%, though the cases that depend most on the k-mesh weren't among them. In 4 cases VASP, on the same structures, differed by up to 0.02 eV in the barrier (at most 8%) and up to 0.13 eV in the binding energy (29% of that one).", "definitions": "A minimum counts if the guest has pulled none of the sheet's atoms from its place and lies within 3.2 Å of the defect's axis, or else only where no other was found. A landing is the lowest such one that an atom dropped from that side relaxed into, which can lie within the sheet, or at which the proposed paths stopped at over 2.1 Å from the middle on that side, if the way from there has the same top. A barrier is the path's top over that landing, so it leaves out the energy to get away again afterwards. The binding energy is the free atom's and the empty sheet's, less that of the deepest minimum that counts, which needn't lie on the path. A height is over the sheet's middle plane, as that lies about the atom. The solid metal is bcc Fe.", "empty_sheet": {"cell": "W26S54", "unstrained_lattice_constant_A": 3.17, "faces_are_alike": true, "widest_straight_channel_radius_to_the_nuclei_A": 1.91, "cell_moment_muB": {"r²SCAN+rVV10": 0.0, "HSE06+rVV10": 0.0, "rev-vdW-DF2": 0.0, "RPBE": 0.0}, "highest_filled_and_lowest_empty_level_from_the_upper_vacuum_eV": {"r²SCAN+rVV10": [-5.85, -5.22], "HSE06+rVV10": [-6.18, -5.13]}, "about": "This is the lowest form that was found from starts near the plain cut. One whose atoms have hopped to other sites could be lower.", "largest_move_as_the_opening_relaxed_A": 0.09}, "free_atom_moment_muB": {"r²SCAN+rVV10": 4.0, "HSE06+rVV10": 4.0, "rev-vdW-DF2": 4.0, "RPBE": 4.0}, "outcome": "From above the atom relaxes as far as it does from below, so no barrier was found on the way in. What holds it back is the depth of its minimum. In r²SCAN+rVV10 the opening holds the atom 6.8 eV more tightly than the perfect sheet does, so getting away costs more than passing.", "energies": {"barrier_from_above_eV": {"r²SCAN+rVV10": 0.0}, "binding_energy_eV": {"r²SCAN+rVV10": 8.41, "HSE06+rVV10": 8.01, "rev-vdW-DF2": 8.29, "RPBE": 7.44}, "deepest_minimum_over_the_solid_metal_eV": {"r²SCAN+rVV10": -3.53}, "deepest_minimum_over_an_adatom_on_the_perfect_sheet_eV": {"r²SCAN+rVV10": -6.76, "HSE06+rVV10": -7.38, "rev-vdW-DF2": -6.34, "RPBE": -6.23}}, "agreement": {"binding_energy": "The 4 functionals span 0.97 eV (12% of r²SCAN+rVV10's value), and agree on the sign."}, "landing_from_above": {"height_A": -0.0, "nearest_neighbours_A": {"S": [2.43, 2.43, 2.43, 2.43, 2.43, 2.43], "W": [3.19, 3.19, 3.19, 3.19, 3.19, 3.19]}, "guest_hirshfeld_moment_muB": 3.07, "guest_bader_charge_e": 1.04, "largest_move_of_a_sheet_atom_A": 0.05, "cell_moment_muB": {"r²SCAN+rVV10": 2.0, "HSE06+rVV10": 2.0, "rev-vdW-DF2": 2.0, "RPBE": 2.0}, "highest_filled_and_lowest_empty_level_from_the_upper_vacuum_eV": {"r²SCAN+rVV10": [-5.55, -4.99], "HSE06+rVV10": [-6.18, -4.91]}}, "structures": {"about": "Cartesian positions in Å, from r²SCAN+rVV10, of the guest and of 24 of the sheet's atoms about its way.", "cell": [[14.265, 8.236, 0.0], [-14.265, 8.236, 0.0], [0.0, 0.0, 17.0]], "empty": ["W 3.18 -0.07 0.00", "S 4.80 -0.94 -1.56", "S -3.12 1.80 1.54", "S -3.12 1.80 -1.54", "S 1.66 -0.96 1.56", "S 1.66 -0.96 -1.56", "W -1.53 2.79 0.00", "S 0.00 1.92 1.56", "S 0.00 1.91 -1.56", "W 1.53 2.79 0.00", "S 3.12 1.80 1.54", "S 3.12 1.80 -1.54", "S 1.59 4.62 -1.56", "W -1.65 -2.72 0.00", "S 0.00 -3.61 1.54", "S 0.00 -3.61 -1.54", "W 1.65 -2.72 0.00", "S 3.21 -3.69 1.56", "S 3.21 -3.69 -1.56", "S -3.21 -3.69 1.56", "S -4.80 -0.94 1.56", "W -3.18 -0.07 0.00", "S -1.66 -0.96 1.56", "S -1.66 -0.96 -1.56"], "landing_from_above": ["Fe 0.00 0.00 0.00", "W 3.19 -0.03 0.00", "S 4.77 -0.93 -1.56", "S -3.15 1.82 1.55", "S -3.15 1.82 -1.55", "S 1.61 -0.93 1.56", "S 1.61 -0.93 -1.56", "W -1.57 2.77 0.00", "S 0.00 1.86 1.56", "S 0.00 1.86 -1.56", "W 1.57 2.77 0.00", "S 3.15 1.82 1.55", "S 3.15 1.82 -1.55", "S 1.59 4.60 -1.57", "W -1.62 -2.74 0.00", "S 0.00 -3.64 1.55", "S 0.00 -3.64 -1.55", "W 1.62 -2.74 0.00", "S 3.19 -3.67 1.57", "S 3.19 -3.67 -1.56", "S -3.19 -3.67 1.57", "S -4.78 -0.93 1.57", "W -3.19 -0.03 0.00", "S -1.61 -0.93 1.56", "S -1.61 -0.93 -1.56"]}, "run_times": ["relaxation with r²SCAN+rVV10 in our DFT code (3 atoms): 5 s on 8 vCPUs (AMD EPYC).", "starting structures, relaxed by the learned potential PET-MAD-S 1.6 (80 atoms): 46 s on 4 vCPUs (AMD EPYC).", "r²SCAN+rVV10 relaxations in our DFT code, with searches for lower electronic states, 25 runs (80 to 81 atoms): 65 to 419 s each on 16 vCPUs (AMD EPYC).", "a search for resting places and paths, by the learned potential PET-MAD-S 1.6 (81 atoms): 143 s on 8 vCPUs (AMD EPYC).", "single points in our DFT code, with searches for lower electronic states, by r²SCAN+rVV10, rev-vdW-DF2, RPBE, 3 runs (1 to 81 atoms): 396 to 640 s each on 16 vCPUs (AMD EPYC).", "HSE06+rVV10 single point in our DFT code, started from r²SCAN+rVV10's, with searches for lower electronic states, 3 runs (1 to 81 atoms): 28 to 39 s each on one H200.", "r²SCAN+rVV10 relaxation of the solid metal in our DFT code (1 atoms): 9 s on 8 vCPUs (AMD EPYC)."]}